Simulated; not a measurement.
{"reaction": "HfCp(OiPr)3 → HfCp(OH)(OiPr)2 + propene", "what": "Loss of an alkene from OiPr in (cyclopentadienyl)triisopropoxohafnium, in the gas", "ligands": {"Cp": "cyclopentadienyl", "OiPr": "isopropoxo", "OH": "hydroxo"}, "about": "Each species is calculated as one uncharged molecule in vacuum, in its lowest form found, whatever its form in a real solid, liquid or vapour. Molecules are chosen to fill series, and some have never been made.", "series": ["Loss of an alkene from OiPr in MCp(OiPr)3, in the gas", "Loss of an alkene from OiPr in Hf(OiPr)3Z, in the gas"], "method": {"program": "The DFT code, in Gaussian basis sets, with all electrons and scalar relativity (X2C).", "structures": "Shapes, conformers and spins were searched with the learned potential OrbMol-v2. The lowest few of each spin were then relaxed in PBE0-D3(BJ), which also gave the harmonic vibrations. That used x2c-TZVPPall on C and H, and the energies' basis on other atoms.", "energies": "Single points on those structures, each with a search for lower electronic states, in x2c-TZVPPall (quadruple zeta from K on) with added diffuse functions, and with no counterpoise correction. Open shells are unrestricted, and so is a singlet where that lowers it. Each species has the spin that is lowest in ωB97M-V, which is the main method. ωB97M(2) is a double hybrid.", "thermal_terms": "An ideal gas at 1 bar, of rigid rotors with PBE0-D3(BJ)'s unscaled harmonic vibrations. The entropy of modes under about 100 cm⁻¹ is damped by Grimme's formula. Only one conformer counts, so entropies and free energies of floppy molecules are rough. All the methods share these terms, and the spin–orbit shift.", "charges_and_bond_orders": "Intrinsic charges and spin populations come from the DFT code's own form of intrinsic atomic orbitals, and bond orders are Wiberg–Mayer indices in similar orbitals.", "spin_orbit_coupling": "Its shift is that of self-consistent two-component PBE0, in a triple-zeta basis with spin–orbit core potentials on heavy atoms. A light degenerate radical has its first-order lowering instead, and a free F, Cl or Br atom has its hydride's shift plus that lowering (an atom's from the DFT code's built-in PBE atom)."}, "check_against_measurements": "This kind of step is unchecked, as the check had no such case. On 16 measured enthalpies of reductive elimination (of H2, CH4, SiH4 or a halogen, mostly from groups 13 and 14), ωB97M-V is off by a mean of 11 kJ/mol (3.7%), and passes the marks that were set beforehand.", "check_of_the_search": "Of 139 random reactions that were searched again, with 2.5 times the effort and other random starts, 0 of 263 species and 2 of 32 saddles came out over 4 kJ/mol lower. The largest fall in a barrier was 41 kJ/mol (13%). The reaction enthalpies moved by a mean of 0.1 kJ/mol (0.04%). That leaves out 1 whose repeat hadn't ended.", "products_less_reactants": {"enthalpy_at_298_K_kJ_per_mol": {"ωB97M-V": 70.5, "PBE0-D3(BJ)": 79.9, "r²SCAN-D4": 74.3, "ωB97M(2)": 74.9}, "agreement": "The 4 values agree on its sign. They span 9 kJ/mol, or 13% of ωB97M-V's.", "its_parts_kJ_per_mol": {"ωB97M-V electronic energy": 82.3, "spin–orbit shift": 0.0, "PBE0-D3(BJ) zero-point energy": -14.9, "heating to 298 K": 3.1}, "PBE0-D3(BJ)_entropy_at_298_K_J_per_mol_K": 198, "ωB97M-V_Gibbs_energy_at_1_bar_kJ_per_mol": {"298 K": 11, "500 K": -31, "700 K": -75}, "D3(BJ)_dispersion's_part_of_PBE0's_value_kJ_per_mol": 14.4}, "barrier": {"path": "One step, in the reactant's spin, in which a hydrogen moves from the alkyl group's second carbon to the ligand's donor atom, whose bond to that group breaks. No other mechanism was searched, and one may be faster.", "search": "It's the lowest found in 48 tries with the learned potential OrbMol-v2, refined in PBE0-D3(BJ). Only the potential's own saddle, which lies close by, was followed downhill to both sides.", "check_against_measurements": "This kind of step is unchecked, as the check had no such case. A check on 9 measured activation energies (of β-hydride elimination from alkyls of B, Al and Ga, and of the decay of SiH4, Si2H6 and GeH4) missed its marks, as only 5 gave a saddle in PBE0. With ωB97M-V added for such saddles, 9 of the same cases give one, and ωB97M-V is off by a mean of 10 kJ/mol (6.3%), and most on Si2H6, whose saddle lies under its products. Its changes between like molecules are 83% off, and too few are clear for a verdict.", "from_the_separate_reactants_to_the_saddle_without_tunnelling": {"enthalpy_at_298_K_kJ_per_mol": {"ωB97M-V": 263.3, "PBE0-D3(BJ)": 258.1, "r²SCAN-D4": 241.1, "ωB97M(2)": 261.7}, "agreement": "The 4 values agree on its sign. They span 22 kJ/mol, or 8% of ωB97M-V's.", "its_parts_kJ_per_mol": {"ωB97M-V electronic energy": 283.9, "spin–orbit shift": -0.1, "PBE0-D3(BJ) zero-point energy": -20.8, "heating to 298 K": 0.4}, "PBE0-D3(BJ)_entropy_at_298_K_J_per_mol_K": 9, "ωB97M-V_Gibbs_energy_at_1_bar_kJ_per_mol": {"298 K": 261, "500 K": 259, "700 K": 257}, "D3(BJ)_dispersion's_part_of_PBE0's_value_kJ_per_mol": -2.5}, "saddle_in_PBE0-D3(BJ)": {"imaginary_wavenumber_cm⁻¹": 1851, "breaking": [{"bond": "C–H", "length_Å": 1.321, "order": 0.44}, {"bond": "O–C", "length_Å": 2.002, "order": 0.37}], "forming": [{"bond": "O–H", "length_Å": 1.329, "order": 0.32}], "moving_hydrogen's_intrinsic_charge_e": 0.34, "centre's_intrinsic_charge_e": 1.47, "atoms_Å": "Hf 0.000 0.000 0.000; C -1.512 1.634 1.164; C -0.411 2.400 0.722; C 0.728 1.975 1.432; C 0.332 0.950 2.320; C -1.053 0.744 2.160; H -2.526 1.708 0.801; H -0.436 3.160 -0.044; H 1.733 2.350 1.305; H 0.982 0.408 2.991; H -1.651 0.010 2.676; C -0.017 -3.004 -1.964; C -1.267 -3.107 -1.177; C -1.415 -4.004 -0.101; O -1.126 -1.570 0.098; H 0.080 -2.040 -2.462; H 0.857 -3.181 -1.337; H -0.048 -3.787 -2.731; H -2.156 -2.675 -1.621; H -1.256 -2.833 0.490; H -0.589 -4.672 0.117; H -2.408 -4.364 0.136; C 1.205 2.070 -3.042; C -0.193 1.497 -2.886; C -0.666 0.812 -4.154; O -0.227 0.593 -1.827; H 1.915 1.267 -3.250; H 1.246 2.794 -3.858; H 1.517 2.570 -2.123; H -0.885 2.324 -2.663; H -1.663 0.393 -4.009; H 0.015 -0.002 -4.416; H -0.702 1.513 -4.990; C 4.019 -0.114 -0.600; C 3.134 -0.726 0.471; C 3.539 -2.154 0.790; O 1.806 -0.696 0.061; H 3.937 -0.690 -1.525; H 3.710 0.912 -0.810; H 5.066 -0.104 -0.289; H 3.238 -0.126 1.389; H 2.877 -2.576 1.548; H 4.566 -2.200 1.159; H 3.467 -2.772 -0.109"}}, "rates": {"method": "Transition-state theory for this one path, with no tunnelling or recrossing. It's capped where the step or its reverse would outrun the collisions of hard spheres 5 Å across. It's the forward rate alone, in the high-pressure limit, so a small molecule at a reactor's pressure can be far slower, and a surface far faster. The rates aren't checked against measurements, and an error of 10 kJ/mol changes one 8-fold at 300 °C. The methods share their entropies, whose error can be tenfold too, and isn't in the spread.", "200 °C": {"log10_of_the_rate_per_s": {"ωB97M-V": -15.6, "PBE0-D3(BJ)": -15.0, "r²SCAN-D4": -13.2, "ωB97M(2)": -15.4}, "spread_across_methods_in_powers_of_ten": 2.5, "in_ωB97M-V": {"set_by": "the saddle", "ΔH_kJ_per_mol": 264, "log10_of_the_prefactor_of_exp(−ΔH/RT)_per_s": 13.5}}, "300 °C": {"log10_of_the_rate_per_s": {"ωB97M-V": -10.4, "PBE0-D3(BJ)": -10.0, "r²SCAN-D4": -8.4, "ωB97M(2)": -10.3}, "spread_across_methods_in_powers_of_ten": 2.0, "in_ωB97M-V": {"set_by": "the saddle", "ΔH_kJ_per_mol": 265, "log10_of_the_prefactor_of_exp(−ΔH/RT)_per_s": 13.7}}, "400 °C": {"log10_of_the_rate_per_s": {"ωB97M-V": -6.8, "PBE0-D3(BJ)": -6.4, "r²SCAN-D4": -5.1, "ωB97M(2)": -6.7}, "spread_across_methods_in_powers_of_ten": 1.7, "in_ωB97M-V": {"set_by": "the saddle", "ΔH_kJ_per_mol": 265, "log10_of_the_prefactor_of_exp(−ΔH/RT)_per_s": 13.8}}}, "species": [{"species": "HfCp(OiPr)3", "name": "(cyclopentadienyl)triisopropoxohafnium", "formula": "C14H26HfO3", "spin": "singlet", "starts_relaxed": {"by the learned potential": 48, "by DFT, until clearly higher": 2}, "in_PBE0-D3(BJ)": {"bonds_to_the_centre": [{"ligand": "Cp", "count": 1, "binds": "by 5 of its 5 possible donor atoms", "distances_Å": {"Hf–C": [2.51, 2.521, 2.523, 2.524, 2.525]}, "sum_of_those_bonds'_orders": 1.04, "ligand's_intrinsic_charge_e": -0.39}, {"ligand": "OiPr", "count": 3, "distances_Å": {"Hf–O": 1.927}, "bond_order": 0.98, "relaxed_force_constant_N_per_m": 338, "ligand's_intrinsic_charge_e": -0.36}], "angles_degrees": {"Cp–Hf–O": [112, 114], "O–Hf–O": [105]}, "centre's_charge_e": {"intrinsic": 1.48, "Bader": 2.55}, "dipole_moment_D": 1.22, "highest_filled_level_eV": -6.91, "orbital_gap_eV": 6.65, "zero_point_energy_kJ_per_mol": 990.9, "entropy_at_298_K_J_per_mol_K": 682, "strongest_harmonic_infrared_bands_[cm⁻¹,km/mol]": [[818, 204], [1048, 377], [1205, 1015], [2962, 165], [3130, 240]], "atoms_Å": "Hf 0.000 0.000 0.000; C -1.849 1.274 1.123; C -0.781 2.187 0.982; C 0.279 1.749 1.799; C -0.136 0.568 2.457; C -1.451 0.279 2.045; H -2.799 1.324 0.614; H -0.770 3.053 0.338; H 1.247 2.218 1.893; H 0.460 -0.018 3.141; H -2.043 -0.568 2.355; C -1.867 -3.661 -1.179; C -1.588 -2.836 0.063; C -0.758 -3.604 1.077; O -0.938 -1.657 -0.296; H -2.450 -3.082 -1.895; H -0.927 -3.947 -1.655; H -2.422 -4.568 -0.930; H -2.551 -2.574 0.528; H -0.582 -2.997 1.968; H 0.211 -3.863 0.646; H -1.261 -4.524 1.383; C 1.480 2.626 -2.379; C 0.123 1.974 -2.579; C -0.071 1.499 -4.006; O -0.025 0.898 -1.705; H 2.274 1.904 -2.584; H 1.608 3.483 -3.044; H 1.592 2.971 -1.349; H -0.657 2.717 -2.352; H -1.045 1.022 -4.118; H 0.700 0.769 -4.265; H -0.009 2.334 -4.708; C 4.173 -0.106 0.078; C 3.047 -0.603 0.966; C 3.264 -2.037 1.413; O 1.836 -0.499 0.287; H 4.243 -0.727 -0.817; H 3.986 0.923 -0.234; H 5.130 -0.142 0.602; H 3.004 0.037 1.862; H 2.440 -2.368 2.046; H 4.195 -2.136 1.975; H 3.311 -2.695 0.543"}}, {"species": "HfCp(OH)(OiPr)2", "name": "(cyclopentadienyl)(hydroxo)diisopropoxohafnium", "formula": "C11H20HfO3", "spin": "singlet", "starts_relaxed": {"by the learned potential": 48, "by DFT, until clearly higher": 2}, "in_PBE0-D3(BJ)": {"bonds_to_the_centre": [{"ligand": "Cp", "count": 1, "binds": "by 5 of its 5 possible donor atoms", "distances_Å": {"Hf–C": [2.513, 2.517, 2.519, 2.523, 2.524]}, "sum_of_those_bonds'_orders": 1.05, "ligand's_intrinsic_charge_e": -0.38}, {"ligand": "OH", "count": 1, "distances_Å": {"Hf–O": 1.944}, "bond_order": 0.98, "relaxed_force_constant_N_per_m": 287, "ligand's_intrinsic_charge_e": -0.4}, {"ligand": "OiPr", "count": 2, "distances_Å": {"Hf–O": 1.922}, "bond_order": 0.99, "relaxed_force_constant_N_per_m": 338, "ligand's_intrinsic_charge_e": -0.36}], "angles_degrees": {"Cp–Hf–O": [112, 114, 116], "O–Hf–O": [104, 105]}, "centre's_charge_e": {"intrinsic": 1.5, "Bader": 2.56}, "dipole_moment_D": 1.75, "highest_filled_level_eV": -6.96, "orbital_gap_eV": 6.67, "zero_point_energy_kJ_per_mol": 766.6, "entropy_at_298_K_J_per_mol_K": 616, "strongest_harmonic_infrared_bands_[cm⁻¹,km/mol]": [[330, 186], [819, 186], [1050, 180], [1204, 446], [1231, 285]], "atoms_Å": "Hf 0.000 0.000 0.000; C 1.239 1.529 1.573; C 0.566 2.363 0.659; C -0.824 2.218 0.877; C -1.005 1.291 1.921; C 0.270 0.856 2.347; H 2.308 1.401 1.647; H 1.026 2.991 -0.089; H -1.606 2.714 0.323; H -1.953 0.956 2.314; H 0.468 0.133 3.124; O -1.274 -1.419 0.375; H -2.021 -1.678 0.902; C 3.670 -0.111 -1.250; C 3.065 -1.071 -0.241; C 3.395 -2.515 -0.565; O 1.682 -0.909 -0.196; H 4.757 -0.210 -1.286; H 3.427 0.922 -0.991; H 3.268 -0.315 -2.245; H 3.476 -0.836 0.753; H 2.936 -3.183 0.165; H 3.010 -2.773 -1.554; H 4.475 -2.680 -0.557; C -1.883 1.274 -3.545; C -0.614 1.577 -2.771; C 0.607 1.606 -3.671; O -0.438 0.629 -1.765; H -1.803 0.296 -4.025; H -2.743 1.254 -2.874; H -2.061 2.027 -4.315; H -0.723 2.569 -2.303; H 1.505 1.827 -3.091; H 0.503 2.363 -4.450; H 0.741 0.632 -4.147"}}, {"species": "propene", "name": "propene", "formula": "C3H6", "smiles": "C=CC", "spin": "singlet"}], "run_times": ["search over shapes, conformers and spins, with the learned potential OrbMol-v2, 3 runs (9 to 44 atoms): 18 to 1,005 s each on 4 vCPUs (AMD EPYC).", "PBE0-D3(BJ) relaxations and vibrations, in the DFT code (44 atoms): 974 s on 32 vCPUs (Intel Xeon).", "single points in four functionals, with PBE0's charges and bond orders, in the DFT code, 2 runs (44 atoms): 273 to 374 s each on 32 vCPUs (AMD EPYC, Intel Xeon).", "PBE0-D3(BJ) relaxations and vibrations, in the DFT code (35 atoms): 1,096 s on 16 vCPUs (AMD EPYC).", "single points in four functionals, with PBE0's charges and bond orders, in the DFT code (35 atoms): 372 s on 16 vCPUs (AMD EPYC).", "PBE0-D3(BJ) relaxations and vibrations, in the DFT code (9 atoms): 12 s on 4 vCPUs (AMD EPYC).", "single points in four functionals, with PBE0's charges and bond orders, in the DFT code (9 atoms): 27 s on 4 vCPUs (AMD EPYC).", "PBE0 single points without and with spin–orbit coupling, in the DFT code, 3 runs (35 to 44 atoms): 41 to 61 s each on 16 vCPUs (AMD EPYC).", "PBE0 single points without and with spin–orbit coupling, in the DFT code (9 atoms): 4 s on 4 vCPUs (AMD EPYC).", "search for the saddle point, with the learned potential OrbMol-v2 (44 atoms): 2,019 s on 4 vCPUs (AMD EPYC).", "PBE0-D3(BJ) saddle search and vibrations, in the DFT code (44 atoms): 368 s on 32 vCPUs (AMD EPYC)."]}